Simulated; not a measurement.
{"material": "In(101) on TaSi₂(11−21) (C40 structure)", "family": "metal films on silicides and a germanide", "design": {"metal": "In(101)", "substrate": "TaSi2(11-21)"}, "interface": "In(101) on TaSi₂(11−21) (C40 structure)", "metal_structure": "body-centred tetragonal", "model": "A clean film on a clean face, at 0 K. It is strained to a common cell with at least six of its atoms to a layer, and never to a smaller one or a multiple of that, even where the two lattices match, so it usually meets the face at many different sites. The work of adhesion is the work to part them, or twice the metal's surface energy if that is less. The contact angle follows from it by the Young–Dupré equation.", "method": "r²SCAN+rVV10 with PAW at 450 eV, in the DFT code. The learned potential PET-MAD searched for the face's reconstruction and the film's placing, and DFT relaxed the lowest that it found, with the ceramic's lower half held and the film's outer layers rigid. There is no dipole correction. Each material's crystal and surface energy, and an insulator's band edges, were calculated once beforehand, and aren't among this design's timed runs.", "check_against_measurements": {"summary": "No measurement of wetting was found for these crystals, so the values are unchecked. On insulating oxides and halides, the same method's changes were 0.73 J/m² off, against 0.84 for predicting none.", "properties": {}}, "warnings": ["To fit the cell, the film is strained by over 7% in one direction, far more than a thick film would hold. The work to part is that strained film's, while the metal's surface energy, which sets the contact angle and caps the work of adhesion, is the unstrained one."], "caution": "Some of these results are doubtful; see the notes after them.", "work_of_adhesion_J_per_m2": 1.03, "work_to_part_J_per_m2": 1.79, "work_to_part_before_sides_relax_J_per_m2": 2.03, "work_to_part_by_PET_MAD_J_per_m2": 1.42, "contact_angle_degrees": 0, "metal_surface_energy_J_per_m2": 0.52, "ceramic_surface_energy_mean_of_both_faces_J_per_m2": 2.35, "first_layer_above_highest_ceramic_atom_angstrom": 2.17, "first_layer_to_nearest_ceramic_atom": {"In–Si": {"least_angstrom": 2.68, "mean_angstrom": 2.9}, "In–Ta": {"least_angstrom": 2.91, "mean_angstrom": 3.14}}, "in_the_top_angstrom_of_a_cell_of_the_bare_face": "6 Si and 3 Ta", "area_angstrom2": 115.2, "film_principal_strains": [0.0953, -0.0775], "angle_as_laid_between_film_shortest_in_plane_bond_and_face_shortest_repeat_degrees": 36.5, "k_mesh": [3, 2, 1], "crystals": ["TaSi₂ is indexed in P6422, with a = 4.767 Å, c = 6.556 Å, as DFT relaxed it. It started from the Crystallography Open Database's entry 1532207, which PET-MAD relaxed first."], "structure_relaxed_by_PET_MAD": {"cell_angstrom": [[-4.205, 7.105, 0.0], [-12.006, -7.105, 0.0], [0.0, 0.0, 28.965]], "elements": ["Si", "Si", "Ta", "Ta", "Si", "Si", "Ta", "Ta", "Si", "Si", "Si", "Si", "Si", "Si", "Ta", "Ta", "Si", "Si", "Si", "Si", "Ta", "Ta", "Si", "Si", "Ta", "Ta", "Si", "Si", "Si", "Si", "Si", "Si", "Ta", "Ta", "Si", "Si", "Si", "Si", "Ta", "Ta", "Si", "Si", "Ta", "Ta", "Si", "Si", "Si", "Si", "Si", "Si", "Ta", "Ta", "Si", "Si", "Si", "Si", "Ta", "Ta", "Si", "Si", "Ta", "Ta", "Si", "Si", "Si", "Si", "Si", "Si", "Ta", "Ta", "Si", "Si", "In", "In", "In", "In", "In", "In", "In", "In", "In", "In", "In", "In", "In", "In", "In", "In", "In", "In", "In", "In", "In", "In", "In", "In", "In", "In", "In", "In", "In", "In", "In", "In", "In", "In", "In", "In", "In", "In", "In", "In", "In", "In", "In", "In", "In", "In", "In", "In"], "positions_angstrom": [[-13.437, -2.364, 5.5], [-5.331, -2.364, 5.5], [-11.976, -4.677, 5.718], [-8.075, 2.428, 5.718], [-6.653, 0.162, 5.658], [-14.758, 0.162, 5.658], [-10.946, -1.78, 5.982], [-7.045, 5.326, 5.982], [-4.109, 0.518, 5.812], [-12.215, 0.518, 5.812], [-5.607, 3.129, 5.872], [-9.507, -3.976, 5.872], [-2.431, 2.537, 6.167], [-10.536, 2.537, 6.167], [-3.832, 4.926, 6.389], [-7.732, -2.179, 6.389], [-1.007, 0.098, 6.205], [-9.112, 0.098, 6.205], [-6.672, 1.582, 7.733], [-10.572, -5.523, 7.733], [-13.396, -0.744, 7.795], [-5.291, -0.744, 7.795], [-12.022, -3.07, 7.862], [-8.121, 4.035, 7.862], [-4.177, 2.273, 8.046], [-12.282, 2.273, 8.046], [-10.873, -0.159, 8.087], [-2.768, -0.159, 8.087], [-9.575, -2.397, 8.165], [-5.674, 4.708, 8.165], [-3.903, 6.522, 8.469], [-7.804, -0.583, 8.469], [-1.067, 1.767, 8.523], [-9.172, 1.767, 8.523], [-14.44, -2.988, 8.577], [-6.335, -2.988, 8.577], [-11.998, -1.542, 9.962], [-3.888, -1.534, 9.98], [-10.594, -3.894, 10.019], [-6.691, 3.217, 10.029], [-5.276, 0.92, 10.069], [-13.392, 0.904, 10.031], [-9.529, -0.871, 10.42], [-5.638, 6.245, 10.427], [-4.193, 3.813, 10.387], [-8.102, -3.284, 10.401], [-2.855, 1.566, 10.38], [-10.977, 1.565, 10.352], [-13.09, -3.726, 10.705], [-9.204, 3.369, 10.69], [-14.492, -1.375, 10.744], [-6.375, -1.369, 10.751], [-11.639, -6.13, 10.816], [-7.743, 0.974, 10.798], [-5.262, 2.449, 12.238], [-9.162, -4.773, 12.162], [-3.882, 0.099, 12.268], [-12.017, 0.075, 12.176], [-10.63, -2.253, 12.253], [-6.694, 4.823, 12.327], [-2.796, 3.155, 12.618], [-10.944, 3.101, 12.593], [-4.264, 5.386, 12.656], [-8.117, -1.665, 12.659], [-1.414, 0.818, 12.612], [-9.569, 0.775, 12.56], [-6.424, 0.309, 12.844], [-14.578, 0.246, 12.894], [-11.603, -4.493, 12.967], [-7.781, 2.574, 12.926], [-13.028, -2.154, 12.941], [-4.908, -2.196, 12.869], [-6.119, 6.248, 14.917], [-9.347, 6.457, 15.293], [-6.703, 3.186, 15.57], [-8.287, 9.124, 14.988], [-9.713, 3.515, 15.326], [-11.462, 1.066, 14.96], [-12.356, 7.314, 14.975], [-13.228, 3.75, 14.649], [-14.582, 1.0, 15.502], [-15.883, 5.15, 15.392], [-17.334, 2.195, 15.439], [-7.338, 12.135, 15.177], [-9.12, 11.104, 17.935], [-7.372, 5.749, 17.889], [-12.278, 9.297, 18.168], [-9.96, 7.365, 18.155], [-10.587, 4.007, 18.162], [-15.027, 7.511, 17.934], [-12.986, 5.493, 17.245], [-13.323, 2.066, 18.072], [-18.145, 5.684, 17.978], [-15.849, 3.747, 18.195], [-16.454, 0.277, 18.086], [-6.92, 9.131, 18.07], [-8.205, 12.325, 20.766], [-6.402, 6.996, 20.766], [-11.206, 10.548, 20.766], [-8.804, 8.772, 20.766], [-9.404, 5.22, 20.766], [-14.208, 8.772, 20.766], [-11.806, 6.996, 20.766], [-12.405, 3.443, 20.766], [-17.209, 6.996, 20.766], [-14.807, 5.22, 20.766], [-15.407, 1.667, 20.766], [-17.809, 3.443, 20.766], [-5.918, 5.047, 23.465], [-8.32, 6.823, 23.465], [-8.919, 3.271, 23.465], [-10.722, 8.6, 23.465], [-11.322, 5.047, 23.465], [-11.921, 1.494, 23.465], [-13.724, 6.823, 23.465], [-14.323, 3.271, 23.465], [-14.922, -0.282, 23.465], [-16.725, 5.047, 23.465], [-17.324, 1.494, 23.465], [-7.721, 10.376, 23.465]]}, "structure_relaxed_by_DFT": {"cell_angstrom": [[-4.205, 7.105, 0.0], [-12.006, -7.105, 0.0], [0.0, 0.0, 28.965]], "elements": ["Si", "Si", "Ta", "Ta", "Si", "Si", "Ta", "Ta", "Si", "Si", "Si", "Si", "Si", "Si", "Ta", "Ta", "Si", "Si", "Si", "Si", "Ta", "Ta", "Si", "Si", "Ta", "Ta", "Si", "Si", "Si", "Si", "Si", "Si", "Ta", "Ta", "Si", "Si", "Si", "Si", "Ta", "Ta", "Si", "Si", "Ta", "Ta", "Si", "Si", "Si", "Si", "Si", "Si", "Ta", "Ta", "Si", "Si", "Si", "Si", "Ta", "Ta", "Si", "Si", "Ta", "Ta", "Si", "Si", "Si", "Si", "Si", "Si", "Ta", "Ta", "Si", "Si", "In", "In", "In", "In", "In", "In", "In", "In", "In", "In", "In", "In", "In", "In", "In", "In", "In", "In", "In", "In", "In", "In", "In", "In", "In", "In", "In", "In", "In", "In", "In", "In", "In", "In", "In", "In", "In", "In", "In", "In", "In", "In", "In", "In", "In", "In", "In", "In"], "positions_angstrom": [[-13.437, -2.364, 5.5], [-5.331, -2.364, 5.5], [-11.976, -4.677, 5.718], [-8.075, 2.428, 5.718], [-6.653, 0.162, 5.658], [-14.758, 0.162, 5.658], [-10.946, -1.78, 5.982], [-7.045, 5.326, 5.982], [-4.109, 0.518, 5.812], [-12.215, 0.518, 5.812], [-5.607, 3.129, 5.872], [-9.507, -3.976, 5.872], [-2.431, 2.537, 6.167], [-10.536, 2.537, 6.167], [-3.832, 4.926, 6.389], [-7.732, -2.179, 6.389], [-1.007, 0.098, 6.205], [-9.112, 0.098, 6.205], [-6.672, 1.582, 7.733], [-10.572, -5.523, 7.733], [-13.396, -0.744, 7.795], [-5.291, -0.744, 7.795], [-12.022, -3.07, 7.862], [-8.121, 4.035, 7.862], [-4.177, 2.273, 8.046], [-12.282, 2.273, 8.046], [-10.873, -0.159, 8.087], [-2.768, -0.159, 8.087], [-9.575, -2.397, 8.165], [-5.674, 4.708, 8.165], [-3.903, 6.522, 8.469], [-7.804, -0.583, 8.469], [-1.067, 1.767, 8.523], [-9.172, 1.767, 8.523], [-14.44, -2.988, 8.577], [-6.335, -2.988, 8.577], [-12.005, -1.547, 9.972], [-3.886, -1.533, 9.994], [-10.592, -3.884, 10.04], [-6.695, 3.224, 10.05], [-5.264, 0.912, 10.081], [-13.384, 0.893, 10.028], [-9.535, -0.874, 10.436], [-5.636, 6.239, 10.453], [-4.185, 3.808, 10.421], [-8.091, -3.283, 10.424], [-2.848, 1.585, 10.417], [-10.966, 1.593, 10.375], [-13.083, -3.718, 10.718], [-9.2, 3.386, 10.684], [-14.482, -1.377, 10.775], [-6.36, -1.377, 10.771], [-11.639, -6.124, 10.841], [-7.74, 0.968, 10.813], [-5.27, 2.443, 12.282], [-9.163, -4.792, 12.172], [-3.884, 0.088, 12.254], [-12.015, 0.059, 12.133], [-10.624, -2.257, 12.293], [-6.72, 4.827, 12.383], [-2.767, 3.161, 12.618], [-10.907, 3.093, 12.584], [-4.283, 5.432, 12.676], [-8.116, -1.605, 12.678], [-1.394, 0.778, 12.658], [-9.568, 0.717, 12.627], [-6.42, 0.331, 12.888], [-14.56, 0.26, 12.917], [-11.616, -4.474, 12.983], [-7.823, 2.578, 12.906], [-13.007, -2.142, 13.006], [-4.926, -2.181, 12.915], [-6.165, 6.3, 14.896], [-9.398, 6.43, 15.27], [-6.597, 3.32, 15.441], [-8.224, 9.064, 14.998], [-9.696, 3.41, 15.328], [-11.403, 0.896, 14.933], [-12.343, 7.368, 15.008], [-13.158, 3.733, 14.594], [-14.513, 1.013, 15.494], [-15.845, 4.976, 15.459], [-17.316, 2.086, 15.504], [-7.308, 12.11, 15.129], [-9.147, 11.168, 17.94], [-7.494, 5.734, 17.908], [-12.25, 9.4, 18.096], [-10.106, 7.316, 18.153], [-10.636, 3.994, 18.152], [-14.979, 7.458, 18.012], [-13.048, 5.391, 17.164], [-13.341, 1.954, 18.11], [-18.165, 5.657, 17.939], [-15.92, 3.601, 18.228], [-16.53, 0.187, 18.054], [-7.043, 9.074, 18.124], [-8.166, 12.309, 20.745], [-6.364, 6.98, 20.745], [-11.168, 10.532, 20.745], [-8.766, 8.756, 20.745], [-9.365, 5.204, 20.745], [-14.169, 8.756, 20.745], [-11.767, 6.98, 20.745], [-12.367, 3.427, 20.745], [-17.171, 6.98, 20.745], [-14.769, 5.204, 20.745], [-15.368, 1.651, 20.745], [-17.77, 3.427, 20.745], [-5.88, 5.031, 23.444], [-8.282, 6.807, 23.444], [-8.881, 3.255, 23.444], [-10.684, 8.584, 23.444], [-11.283, 5.031, 23.444], [-11.882, 1.479, 23.444], [-13.685, 6.807, 23.444], [-14.284, 3.255, 23.444], [-14.884, -0.298, 23.444], [-16.687, 5.031, 23.444], [-17.286, 1.479, 23.444], [-7.682, 10.36, 23.444]]}, "work_of_adhesion_is_capped": "The calculated work to part is larger than the metal's own work of cohesion, so the work of adhesion is the latter. The work to part is the interface's, and a margin of under about 0.1 J/m² doesn't settle which would break first.", "notes_on_the_results": {"warnings": ["The first layer's atoms have moved sideways against one another by 1.3 Å in rms, so that layer has turned or rearranged under the rest of the film, and the results are for that structure. In PET-MAD this placing takes 1.42 J/m² to part, against a median of 1.41 for all 16."]}, "run_times": ["search of a film's placings with PET-MAD (120 atoms): 133 s on 16 vCPUs (AMD EPYC).", "r²SCAN+rVV10 relaxation of a slab, 5 runs (48 to 120 atoms): 59 to 286 s each on 16 vCPUs (AMD EPYC, Intel Xeon)."]}